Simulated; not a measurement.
{"formula": "EuOs4Sb12", "space_group": "Im-3", "property": "relaxed structure and ground state", "method": {"name": "LDA", "program": "dft", "in_general": "The crystal is relaxed with density functional theory in a plane-wave PAW code, using LDA, the local density approximation, with spin. DFT starts from a learned potential's guess (PET-MAD or PET-OMat) where that lies near the starting structure, and from the starting structure too where the guess goes far. A few collinear magnetic orders are tried wherever a moment survives, and the relaxation keeps the starting symmetry unless such an order lowers it. All this is at 0 K, for perfectly ordered crystals, without zero-point energy, spin–orbit coupling, a Hubbard U or long-range dispersion forces.", "caveats": ["Its PAW files were made for PBE, and in tests two programs' LDA formation energies typically differed by 0.01 eV per atom, and by 0.02 in oxides."]}, "notes": ["Eu's 4f electrons are in the valence. Functionals often place such levels poorly, and we haven't tested LDA on them."], "structure": {"cell": {"a": 9.251}, "sites": [["Eu", "2a", 0, 0, 0], ["Os", "8c", 0.25, 0.25, 0.25], ["Sb", "24g", 0, 0.1568, 0.3404]], "relaxed_in": "LDA", "starting_structure": "a calculated one from the Materials Project", "before_relaxation": {"space_group": "Im-3", "cell": {"a": 9.659}, "sites": [["Eu", "2a", 0, 0, 0], ["Os", "8c", 0.25, 0.25, 0.25], ["Sb", "24g", 0, 0.1569, 0.3396]]}}, "values": {"volume_Å3_per_atom": 23.28, "density_g_per_cm3": 9.96, "formation_energy_eV_per_atom": -0.169, "band_gap_eV": 0.0, "magnetic_order": "ferromagnetic", "net_spin_moment_μB_per_formula_unit": 6.23, "largest_atomic_spin_moment_μB": 6.76}, "notes_on_the_results": {"notes": ["Relaxed EuOs₄Sb₁₂: space group Im-3, 17 atoms in the primitive cell, 23.28 Å³ per atom, 9.96 g/cm³", "Neighbours: Eu has 12 Sb at 3.47 Å [distorted icosahedron]. Os has 6 Sb at 2.61 Å [octahedron, angles 84 to 96°]. Sb has 2 Os at 2.61 Å (125° apart), 2 Sb at 2.90 and 2.95 Å and 1 Eu at 3.47 Å.", "Formation energy: −0.169 eV per atom, from bcc Eu (space group Im-3m, antiferromagnetic in LDA), hcp Os (space group P6_3/mmc) and rhombohedral Sb (space group R-3m).", "Magnetism: ferromagnetic, with a net moment of 6.23 μB per formula unit (μ₀M = 0.184 T). The moments within atomic spheres, whose radii are about 0.4 of each atom's shortest bond and so grow with it, are Eu 6.76, Os −0.06 μB.", "This is the lowest state found from three collinear starts. On the structure relaxed from parallel spins, rougher runs with fewer k-points give the states these energies in meV per Eu, by the share of Eu–Eu pairs that are opposed: parallel, 0; all at 8.01 Å, +6.4; half at 8.01 Å, +9.0. With the full k-points, and relaxed only where that promised a gain, the best other state lies 5.3 meV per Eu higher.", "Band gap (LDA): none, so it is a metal. The density of states at the Fermi level, averaged over about 0.1 eV, is 0.87 per eV per atom. Its spin polarisation is 23%, in favour of the majority spin."]}, "run_times": {"this_calculation": ["LDA single point, 5 runs (17 atoms, spin-polarised): from 9 s (3×3×3 k-mesh) to 25 s (6×6×6 k-mesh) on 4 vCPUs, summing to 80 s.", "LDA single point, 3 runs (34 atoms, spin-polarised): from 14 s (54 k-points, light settings) to 37 s (64 k-points, light settings) on 16 vCPUs (AMD EPYC), summing to 78 s.", "LDA relaxation (17 atoms, 5×5×5 k-mesh, spin-polarised, 4 steps): 10 s on 16 vCPUs (AMD EPYC).", "LDA single point with band energies (17 atoms, 6×6×6 k-mesh, bands at 35 k-points, spin-polarised): 21 s on 16 vCPUs (AMD EPYC).", "Together these used 34 vCPU-minutes."]}}